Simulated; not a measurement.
{"series": "2 F, at the vacancy that O79 leaves in a stack of amorphous Al₂O₃ on amorphous InGa₃Zn₂O₈, and in stacks made from the same glass, by the channel's share of In among In and Ga", "what_changes": "the channel's share of In among In and Ga, and with it the glass's own bonds and built-in field, as it rearranged when its cations were replaced. So a change between members is partly an accident of this small cell, and needn't have the sign of the mean over a film", "about": "These values are gathered from the members' own records, and the series may have further members that aren't given here. A pair of members is compared in the methods that have both. The methods disagree on it if two put it in opposite orders, each by more than any stated margin, and it's otherwise too close to tell if one is within that margin. Signs are counted likewise. A percentage is null where the mean size is within the margin. Agreement between methods doesn't show that they're right.", "quantities": [{"quantity": "the binding energy against the free atoms or radicals, in eV, with the Fermi level at mid-gap in the material that each member names", "methods_and_checks": [{"for": ["50%: a vacancy of O, with amorphous InGaZnO₄"], "about": "Plane-wave PAW DFT, with waves that fade out about a cutoff of 510 eV and end at 561, the one k-point (¼, ¼, ¼) and 0.01 eV of Gaussian smearing. The meta-GGA r²SCAN and the screened hybrid HSE06 each relaxed all the atoms, at a fixed lattice. The learned potential PET-MAD proposed the forms. Each defect is in its lowest held charge, and a group such as OH is whole unless a note says otherwise. A layer's band edges are calculated apart, in the same functional on a k-mesh, and lined up by the potential at its inner atoms. They are the bulk material's, and lack a thin layer's confinement, though a monolayer's are those of the lone sheet. A crystal's have r²SCAN's shift from spin–orbit coupling, which nothing else has, and a glass's lie in the tails of its bands. Against 10 measured activation energies of H₂'s reaction with dangling bonds and of the H's loss, with zero-point terms, HSE06 was 0.35 eV off on average (16% of their size). That missed our marks, but beat predicting no change between like cases. The others' mean misses were: HISS 0.36 eV (17%), r²SCAN 0.39 eV (18%). At the Si and Ge of a channel, its barriers counted from H₂ in the gas were on average 0.33 eV too low (21%), and its energies to free an H atom 0.48 eV too high (18%). Some of the measured barriers count from H₂ dissolved in the oxide, which could move that first error by 0.1 eV (6%) either way. Those are all in Si, SiGe, SiC or SiO₂, and no other material's, passivant's or step's energy was checked. r²SCAN's anharmonic X–H stretches were on average 2.6% from 12 measured ones, some of them on free surfaces. That failed our check, as it did no better between like cases than predicting no change. Against 10 measured levels of dangling bonds at Si and SiC under SiO₂, HSE06 was 0.58 eV off on average (28% of the gap). That failed our check, as it did no better between like cases than predicting no change. On Si its +1/0 levels were on average 0.31 eV too low (28%), and its 0/−1 levels 0.13 eV too high (12%). On SiC those of a C adatom over a second-layer C, which may not be the measured centre, were 2.01 eV too high (62%). Against 46 measured levels of main-group defects in bulk crystals, placed in the middle of such stacks' channels, HSE06 gave a value for 43, and was 0.13 eV off on average (7% of the gap). That missed our marks, but beat predicting no change between like cases. Against 24 measured levels of transition metals placed likewise, HSE06 was 0.18 eV off on average (13% of the gap). That passed our check. Against 9 measured levels in insulators, which are less surely assigned, HSE06 gave a value for 7, and was 0.54 eV off on average (8% of the insulator's calculated gap), mostly too low. That missed our marks, but beat predicting no change between like cases. Against 36 measured valence offsets at insulators, HSE06 was 0.73 eV off on average (36% of their size), mostly too low. That missed our marks, but beat predicting no change between like cases. HSE06's isotropic hyperfine couplings were a median of 22% from 9 measured ones. That missed our marks, but beat predicting no change between like cases. For amorphous Al₂O₃ on amorphous InGaZnO₄, the HSE06 barrier for holes from amorphous InGaZnO₄ into amorphous Al₂O₃, as a mean over its interfaces, is 1.21 eV (127%) under one laboratory's measurement, and has the opposite sign, so which side's band edge is the higher is probably wrong here."}, {"for": ["75%: a vacancy of O, with amorphous In₃GaZn₂O₈"], "about": "Plane-wave PAW DFT, with waves that fade out about a cutoff of 510 eV and end at 561, the one k-point (¼, ¼, ¼) and 0.01 eV of Gaussian smearing. The meta-GGA r²SCAN and the screened hybrid HSE06 each relaxed all the atoms, at a fixed lattice. The learned potential PET-MAD proposed the forms. Each defect is in its lowest held charge, and a group such as OH is whole unless a note says otherwise. A layer's band edges are calculated apart, in the same functional on a k-mesh, and lined up by the potential at its inner atoms. They are the bulk material's, and lack a thin layer's confinement, though a monolayer's are those of the lone sheet. A crystal's have r²SCAN's shift from spin–orbit coupling, which nothing else has, and a glass's lie in the tails of its bands. Against 10 measured activation energies of H₂'s reaction with dangling bonds and of the H's loss, with zero-point terms, HSE06 was 0.35 eV off on average (16% of their size). That missed our marks, but beat predicting no change between like cases. The others' mean misses were: HISS 0.36 eV (17%), r²SCAN 0.39 eV (18%). At the Si and Ge of a channel, its barriers counted from H₂ in the gas were on average 0.33 eV too low (21%), and its energies to free an H atom 0.48 eV too high (18%). Some of the measured barriers count from H₂ dissolved in the oxide, which could move that first error by 0.1 eV (6%) either way. Those are all in Si, SiGe, SiC or SiO₂, and no other material's, passivant's or step's energy was checked. r²SCAN's anharmonic X–H stretches were on average 2.6% from 12 measured ones, some of them on free surfaces. That failed our check, as it did no better between like cases than predicting no change. Against 10 measured levels of dangling bonds at Si and SiC under SiO₂, HSE06 was 0.58 eV off on average (28% of the gap). That failed our check, as it did no better between like cases than predicting no change. On Si its +1/0 levels were on average 0.31 eV too low (28%), and its 0/−1 levels 0.13 eV too high (12%). On SiC those of a C adatom over a second-layer C, which may not be the measured centre, were 2.01 eV too high (62%). Against 46 measured levels of main-group defects in bulk crystals, placed in the middle of such stacks' channels, HSE06 gave a value for 43, and was 0.13 eV off on average (7% of the gap). That missed our marks, but beat predicting no change between like cases. Against 24 measured levels of transition metals placed likewise, HSE06 was 0.18 eV off on average (13% of the gap). That passed our check. Against 9 measured levels in insulators, which are less surely assigned, HSE06 gave a value for 7, and was 0.54 eV off on average (8% of the insulator's calculated gap), mostly too low. That missed our marks, but beat predicting no change between like cases. Against 36 measured valence offsets at insulators, HSE06 was 0.73 eV off on average (36% of their size), mostly too low. That missed our marks, but beat predicting no change between like cases. HSE06's isotropic hyperfine couplings were a median of 22% from 9 measured ones. That missed our marks, but beat predicting no change between like cases."}], "members": [{"member": "50%: a vacancy of O, with amorphous InGaZnO₄", "note": "At mid-gap HSE06 has the charge +2 when bare, and 0 with the passivant. Bare: In r²SCAN charge +2 lies 0.55 eV lower, by its relaxation alone, once the defect has moved to a site nearby, which isn't counted here.", "HSE06": 7.53, "HISS": 7.63, "r²SCAN": 8.88}, {"member": "75%: a vacancy of O, with amorphous In₃GaZn₂O₈", "note": "At mid-gap HSE06 has the charge +2 when bare, and 0 with the passivant. Bare: In r²SCAN charge +2 lies 0.52 eV lower, by its relaxation alone, once the defect has moved to a site nearby, which isn't counted here. ", "HSE06": 7.1, "HISS": 7.17, "r²SCAN": 8.49}], "agreement": {"margin": 0.05, "all methods": {"on_each_member's_sign": {"agree": 2, "disagree": 0}, "on_each_pair's_order": {"agree": 1, "disagree": 0}}, "HISS against HSE06": {"on_each_member's_sign": {"agree": 2, "disagree": 0}, "on_each_pair's_order": {"agree": 1, "disagree": 0}, "mean_difference": 0.085, "mean_absolute_difference_as_percent_of_the_mean_size": 1.2, "mean_absolute_difference_in_changes_between_members_as_percent_of_their_mean_size": 7.0}, "r²SCAN against HSE06": {"on_each_member's_sign": {"agree": 2, "disagree": 0}, "on_each_pair's_order": {"agree": 1, "disagree": 0}, "mean_difference": 1.37, "mean_absolute_difference_as_percent_of_the_mean_size": 18.7, "mean_absolute_difference_in_changes_between_members_as_percent_of_their_mean_size": 9.3}}}, {"quantity": "the energy that passivation takes up, in eV, with atoms exchanged with their elements and the Fermi level at mid-gap in the material that each member names", "methods_and_checks": [{"for": ["50%: a vacancy of O, with amorphous InGaZnO₄"], "about": "Plane-wave PAW DFT, with waves that fade out about a cutoff of 510 eV and end at 561, the one k-point (¼, ¼, ¼) and 0.01 eV of Gaussian smearing. The meta-GGA r²SCAN and the screened hybrid HSE06 each relaxed all the atoms, at a fixed lattice. The learned potential PET-MAD proposed the forms. Each defect is in its lowest held charge, and a group such as OH is whole unless a note says otherwise. A layer's band edges are calculated apart, in the same functional on a k-mesh, and lined up by the potential at its inner atoms. They are the bulk material's, and lack a thin layer's confinement, though a monolayer's are those of the lone sheet. A crystal's have r²SCAN's shift from spin–orbit coupling, which nothing else has, and a glass's lie in the tails of its bands. Against 10 measured activation energies of H₂'s reaction with dangling bonds and of the H's loss, with zero-point terms, HSE06 was 0.35 eV off on average (16% of their size). That missed our marks, but beat predicting no change between like cases. The others' mean misses were: HISS 0.36 eV (17%), r²SCAN 0.39 eV (18%). At the Si and Ge of a channel, its barriers counted from H₂ in the gas were on average 0.33 eV too low (21%), and its energies to free an H atom 0.48 eV too high (18%). Some of the measured barriers count from H₂ dissolved in the oxide, which could move that first error by 0.1 eV (6%) either way. Those are all in Si, SiGe, SiC or SiO₂, and no other material's, passivant's or step's energy was checked. r²SCAN's anharmonic X–H stretches were on average 2.6% from 12 measured ones, some of them on free surfaces. That failed our check, as it did no better between like cases than predicting no change. Against 10 measured levels of dangling bonds at Si and SiC under SiO₂, HSE06 was 0.58 eV off on average (28% of the gap). That failed our check, as it did no better between like cases than predicting no change. On Si its +1/0 levels were on average 0.31 eV too low (28%), and its 0/−1 levels 0.13 eV too high (12%). On SiC those of a C adatom over a second-layer C, which may not be the measured centre, were 2.01 eV too high (62%). Against 46 measured levels of main-group defects in bulk crystals, placed in the middle of such stacks' channels, HSE06 gave a value for 43, and was 0.13 eV off on average (7% of the gap). That missed our marks, but beat predicting no change between like cases. Against 24 measured levels of transition metals placed likewise, HSE06 was 0.18 eV off on average (13% of the gap). That passed our check. Against 9 measured levels in insulators, which are less surely assigned, HSE06 gave a value for 7, and was 0.54 eV off on average (8% of the insulator's calculated gap), mostly too low. That missed our marks, but beat predicting no change between like cases. Against 36 measured valence offsets at insulators, HSE06 was 0.73 eV off on average (36% of their size), mostly too low. That missed our marks, but beat predicting no change between like cases. HSE06's isotropic hyperfine couplings were a median of 22% from 9 measured ones. That missed our marks, but beat predicting no change between like cases. For amorphous Al₂O₃ on amorphous InGaZnO₄, the HSE06 barrier for holes from amorphous InGaZnO₄ into amorphous Al₂O₃, as a mean over its interfaces, is 1.21 eV (127%) under one laboratory's measurement, and has the opposite sign, so which side's band edge is the higher is probably wrong here."}, {"for": ["75%: a vacancy of O, with amorphous In₃GaZn₂O₈"], "about": "Plane-wave PAW DFT, with waves that fade out about a cutoff of 510 eV and end at 561, the one k-point (¼, ¼, ¼) and 0.01 eV of Gaussian smearing. The meta-GGA r²SCAN and the screened hybrid HSE06 each relaxed all the atoms, at a fixed lattice. The learned potential PET-MAD proposed the forms. Each defect is in its lowest held charge, and a group such as OH is whole unless a note says otherwise. A layer's band edges are calculated apart, in the same functional on a k-mesh, and lined up by the potential at its inner atoms. They are the bulk material's, and lack a thin layer's confinement, though a monolayer's are those of the lone sheet. A crystal's have r²SCAN's shift from spin–orbit coupling, which nothing else has, and a glass's lie in the tails of its bands. Against 10 measured activation energies of H₂'s reaction with dangling bonds and of the H's loss, with zero-point terms, HSE06 was 0.35 eV off on average (16% of their size). That missed our marks, but beat predicting no change between like cases. The others' mean misses were: HISS 0.36 eV (17%), r²SCAN 0.39 eV (18%). At the Si and Ge of a channel, its barriers counted from H₂ in the gas were on average 0.33 eV too low (21%), and its energies to free an H atom 0.48 eV too high (18%). Some of the measured barriers count from H₂ dissolved in the oxide, which could move that first error by 0.1 eV (6%) either way. Those are all in Si, SiGe, SiC or SiO₂, and no other material's, passivant's or step's energy was checked. r²SCAN's anharmonic X–H stretches were on average 2.6% from 12 measured ones, some of them on free surfaces. That failed our check, as it did no better between like cases than predicting no change. Against 10 measured levels of dangling bonds at Si and SiC under SiO₂, HSE06 was 0.58 eV off on average (28% of the gap). That failed our check, as it did no better between like cases than predicting no change. On Si its +1/0 levels were on average 0.31 eV too low (28%), and its 0/−1 levels 0.13 eV too high (12%). On SiC those of a C adatom over a second-layer C, which may not be the measured centre, were 2.01 eV too high (62%). Against 46 measured levels of main-group defects in bulk crystals, placed in the middle of such stacks' channels, HSE06 gave a value for 43, and was 0.13 eV off on average (7% of the gap). That missed our marks, but beat predicting no change between like cases. Against 24 measured levels of transition metals placed likewise, HSE06 was 0.18 eV off on average (13% of the gap). That passed our check. Against 9 measured levels in insulators, which are less surely assigned, HSE06 gave a value for 7, and was 0.54 eV off on average (8% of the insulator's calculated gap), mostly too low. That missed our marks, but beat predicting no change between like cases. Against 36 measured valence offsets at insulators, HSE06 was 0.73 eV off on average (36% of their size), mostly too low. That missed our marks, but beat predicting no change between like cases. HSE06's isotropic hyperfine couplings were a median of 22% from 9 measured ones. That missed our marks, but beat predicting no change between like cases."}], "members": [{"member": "50%: a vacancy of O, with amorphous InGaZnO₄", "note": "At mid-gap HSE06 has the charge +2 when bare, and 0 with the passivant. Bare: In r²SCAN charge +2 lies 0.55 eV lower, by its relaxation alone, once the defect has moved to a site nearby, which isn't counted here.", "HSE06": -5.98, "HISS": -6.33, "r²SCAN": -7.17}, {"member": "75%: a vacancy of O, with amorphous In₃GaZn₂O₈", "note": "At mid-gap HSE06 has the charge +2 when bare, and 0 with the passivant. Bare: In r²SCAN charge +2 lies 0.52 eV lower, by its relaxation alone, once the defect has moved to a site nearby, which isn't counted here. ", "HSE06": -5.55, "HISS": -5.88, "r²SCAN": -6.78}], "agreement": {"margin": 0.05, "all methods": {"on_each_member's_sign": {"agree": 2, "disagree": 0}, "on_each_pair's_order": {"agree": 1, "disagree": 0}}, "HISS against HSE06": {"on_each_member's_sign": {"agree": 2, "disagree": 0}, "on_each_pair's_order": {"agree": 1, "disagree": 0}, "mean_difference": -0.34, "mean_absolute_difference_as_percent_of_the_mean_size": 5.9, "mean_absolute_difference_in_changes_between_members_as_percent_of_their_mean_size": 4.7}, "r²SCAN against HSE06": {"on_each_member's_sign": {"agree": 2, "disagree": 0}, "on_each_pair's_order": {"agree": 1, "disagree": 0}, "mean_difference": -1.21, "mean_absolute_difference_as_percent_of_the_mean_size": 21.0, "mean_absolute_difference_in_changes_between_members_as_percent_of_their_mean_size": 9.3}}}]}